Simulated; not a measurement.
{"formula": "LaPaN2Te", "space_group": "I4mm", "property": "band gap", "method": {"name": "HSE06, without phonons or spin–orbit coupling, but for the values that name the coupling", "program": "dft", "known_error": "In our three tests on gaps that end in an empty f level, HSE06 without spin–orbit coupling lay 0 to 1.1 eV above the measured optical gap."}, "notes": ["The change that spin–orbit coupling makes to the gap is from HSE06 made self-consistent with it.", "The remaining notes are on the crystal's structure and ground state.", "Few compounds of Pa have been made, so a missing competing phase is likelier than usual."], "values": {"band_gap_eV": 2.04, "gap_type": "direct", "valence_top_at": "Γ", "conduction_bottom_at": "Γ", "least_direct_gap_eV": 2.04, "band_gap_with_spin_orbit_eV": 1.74, "least_direct_gap_with_spin_orbit_eV": 1.74}, "structure": {"cell": {"a": 4.026, "c": 13.046}, "sites": [["La", "2a", 0, 0, 0], ["Pa", "2a", 0, 0, 0.3239], ["N", "4b", 0, 0.5, 0.3941], ["Te", "2a", 0, 0, 0.6626]], "relaxed_in": "r²SCAN", "starting_structure": "a calculated one from the Alexandria database"}, "ground_state": {"method": "r²SCAN", "program": "dft", "energy_above_hull_meV_per_atom": 0, "band_gap_eV": 1.47, "band_gap_with_spin_orbit_eV": 1.15, "magnetic_order": "none"}, "run_times": {"this_property": ["HSE06 single point with band energies, 2 runs (5 atoms): 15 s (32 k-points, bands at 1 k-point) and 62 s (147 k-points, bands at 4 k-points) on 16 vCPUs (AMD EPYC).", "HSE06+SOC single point with band energies (5 atoms, 32 k-points, bands at 1 k-point): 54 s on 16 vCPUs (AMD EPYC).", "Together these used 35 vCPU-minutes."]}}